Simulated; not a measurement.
{"material": "amorphous Si₆₁Al₃₉ oxynitride with 54% N", "family": "silicate glasses and oxynitrides", "design": {"base": "Si", "second": "Al", "second_percent": 39, "third": null, "third_percent": 0, "fourth": null, "fourth_percent": 0, "nitrogen": 54}, "nominal_atomic_percent": {"Al": 16.11, "N": 31.7, "O": 27.0, "Si": 25.19}, "method": "The learned potential PET-MAD-S 1.6 cooled 6 melts of about 102 atoms (starting temperature 3900 to 4200 K) at 85 to 92 K/ps, with its pressure corrected to DFT's, to 45% of their starting temperature, and then to 300 K in a few ps. r²SCAN+rVV10 then relaxed each glass's atoms and volume at 0 K. Springs kept the hot anions from pairing. So fast a quench leaves more disorder than a real glass has, and the composition may really crystallise or unmix. VASP then calculated the cells in r²SCAN+rVV10 at one k-point, without spin. A cell counts as relaxed if no force is over 0.15 eV/Å. A learned potential proposes how the ions follow a strain or a field, and directions in which it slides are pinned. That can leave one cell's modulus a fifth too high. The moduli are Voigt's averages, an upper bound. Neighbours are counted within 1.32 times the cation's usual distance to its three nearest anions, and their means are over the cations. The mean bond length averages each kind of bond's median. The formation energy is from the elements' crystals and molecules, whose runs had their own cutoff and k-meshes, with no correction. The electrons' responses are plain r²SCAN's. The spectrum is of independent electrons on a finer mesh, with the empty bands raised by HSE06's shift. Tauc's line is fitted where α is 30,000 to 200,000 per cm, and no gap is given where it ends well below the cells' lowest transitions. The index is at 633 nm, from ε∞ in a finite field, with that spectrum's dispersion.", "check_against_measurements": {"summary": "Against measurements on dense films and bulk glasses of oxides and oxynitrides, this method's mean error, and its root-mean-square error in a change, were: density 1% low and 5% (45 cases); Young's modulus 18% low and 21% (29 cases); index 1% high and 3% (34 cases); dielectric constant κ 3% low and 37% (76 cases); Tauc gap 13% low and 23% (31 cases, and 1 with no value). Over amorphous materials of all sorts, they were 1% high and 2% for 50 bond lengths, and 1% high and 13% for 53 coordination numbers. No formation energy or thermal conductivity was compared.", "properties": {"density": {"bar": "met", "least_change_taken_as_resolved": "12%"}, "Young's modulus": {"bar": "missed, with an error in a change of 21% (23% among films), against a bar of 11% and 64% for predicting no change", "least_change_taken_as_resolved": "26%"}, "refractive index": {"bar": "missed, with an error in a change of 4.1% among films, against a bar of 3.5% and 19% for predicting no change", "least_change_taken_as_resolved": "7%"}, "dielectric constant κ": {"bar": "missed, with an error in a change of 37% (45% among films), against a bar of 15% and 90% for predicting no change", "least_change_taken_as_resolved": "45%"}, "Tauc gap": {"bar": "missed, with an error in a change of 23%, against a bar of 9% and 39% for predicting no change", "least_change_taken_as_resolved": "26%"}, "mean bond length": {"bar": "missed, with an error in a change of 2.7% among films, against a bar of 2% and 22% for predicting no change", "least_change_taken_as_resolved": "4%"}, "mean coordination number": {"bar": "missed, with an error in a change of 13% (15% among films), against a bar of 10% and 69% for predicting no change", "least_change_taken_as_resolved": "17%"}}}, "density_g_per_cm3": {"mean": 2.951, "standard_error": 0.025, "cells": 6}, "youngs_modulus_gpa": {"mean": 183.878, "standard_error": 3.088, "cells": 6}, "refractive_index": {"mean": 1.85, "standard_error": 0.009, "cells": 4}, "static_dielectric_constant": {"mean": 8.092, "standard_error": 0.177, "cells": 4}, "tauc_gap_ev": {"mean": 5.015, "standard_error": 0.069, "cells": 4}, "mean_coordination": {"mean": 4.122, "standard_error": 0.019, "cells": 6}, "mean_bond_length_angstrom": {"mean": 1.761, "standard_error": 0.004, "cells": 6}, "formation_energy_ev_per_atom": {"mean": -1.956, "standard_error": 0.004, "cells": 6}, "reuss_lower_bound_on_youngs_modulus_gpa": 173.546, "neighbours": {"Al": {"N": {"number": 2.404, "median_distance_angstrom": 1.893}, "O": {"number": 1.899, "median_distance_angstrom": 1.818}}, "N": {"Al": {"number": 1.221, "median_distance_angstrom": 1.893}, "Si": {"number": 2.015, "median_distance_angstrom": 1.719}}, "O": {"Al": {"number": 1.133, "median_distance_angstrom": 1.818}, "Si": {"number": 1.373, "median_distance_angstrom": 1.651}}, "Si": {"N": {"number": 2.535, "median_distance_angstrom": 1.719}, "O": {"number": 1.471, "median_distance_angstrom": 1.651}}}, "spectrum": {"note": "Near and below the gap it includes the defect states that so fast a quench leaves.", "photon_energy_ev": [4.0, 4.5, 5.0, 5.5, 6.0, 6.5, 7.0, 7.5, 8.0], "epsilon_2": [0.001, 0.008, 0.037, 0.128, 0.325, 0.669, 1.032, 1.493, 1.96]}, "notes_on_the_results": {"remarks": ["HSE06's highest filled and lowest empty levels at Γ, which may be a defect's, lie 4.62, 4.60, 3.98, 4.49 eV apart in the cells. It puts the six levels on each side of the gap 0.94 eV further apart, on average, than r²SCAN does.", "Tauc's line is fitted to the cells' mean r²SCAN spectrum of independent electrons, raised by that much, where α is 30,000 to 200,000 cm⁻¹. α first reaches 10,000 cm⁻¹ at 5.30 eV and 100,000 cm⁻¹ at 6.50 eV.", "The cells' own indices are 1.875, 1.837, 1.850, 1.836, and those cells' mean density is 2.973 g/cm³."]}, "run_times": ["melt and quench on the learned potential PET-MAD-S 1.6 (with VASP's single points, to correct its pressure), 6 runs (99 to 104 atoms): 3,197 to 7,236 s each on 4 vCPUs (AMD EPYC, Intel Xeon).", "r²SCAN+rVV10 relaxation in VASP, 6 runs (99 to 104 atoms): 175 to 332 s each on 16 vCPUs (AMD EPYC, Intel Xeon).", "r²SCAN response to a field in VASP, 4 runs (99 to 104 atoms): 407 to 965 s each on 16 vCPUs (AMD EPYC, Intel Xeon).", "r²SCAN+rVV10 force constants in VASP, 4 runs (99 to 104 atoms): 451 to 837 s each on 16 vCPUs (AMD EPYC).", "r²SCAN+rVV10 elastic constants in VASP, 6 runs (99 to 104 atoms): 458 to 813 s each on 16 vCPUs (AMD EPYC, Intel Xeon).", "HSE06 levels in VASP, 4 runs (99 to 104 atoms): 74 to 131 s each on 16 vCPUs (AMD EPYC, Intel Xeon).", "r²SCAN optical spectrum in VASP, 4 runs (99 to 104 atoms): 268 to 602 s each on 16 vCPUs (AMD EPYC, Intel Xeon)."]}